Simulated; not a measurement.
{"formula": "Y2Ni3PdP4", "space_group": "P-4m2", "property": "optical response and colour of a metal", "method": {"name": "r²SCAN", "program": "dft", "known_error": "In our tests on 21 metals, its reflectance near 633 nm missed the measured one by 4 percentage points in the median, but by 19 to 28 in copper, TiN and AuAl₂, and in an earlier test by 38 in VN."}, "notes": ["The spectrum is that of independent particles, without local fields or spin–orbit coupling. The free electrons' damping isn't calculated, but taken as 0.1 eV. The transitions between bands are smeared by 0.1 eV, and their lifetimes, which would smooth peaks and dips, are left out.", "A reflectance is a flat surface's at normal incidence, and the colour is that of its mirror reflection in daylight. They and ε are means over polarisations. The film is free-standing and has that mean ε, and the sunlight is AM1.5G. The sphere is far smaller than the wavelength, and a value for a range is a mean over photon energy.", "The lowest plasmon is taken as the first energy at which ε₁ rises through zero with an ε₂ under 2, or under 5 if that zero is sharp. The strongest peak of energy loss can lie far higher. Over 8 eV ε₁ often grazes zero, so the plasmon can be many eV wide, and another zero could have counted. Its energy hasn't been tested against measurement."], "structure": {"cell": {"a": 4.036, "c": 9.108}, "sites": [["Y", "2g", 0, 0.5, 0.2593], ["Ni", "1a", 0, 0, 0], ["Ni", "2g", 0, 0.5, 0.6116], ["Pd", "1b", 0.5, 0.5, 0], ["P", "1c", 0.5, 0.5, 0.5], ["P", "1d", 0, 0, 0.5], ["P", "2g", 0, 0.5, 0.8583]], "relaxed_in": "r²SCAN", "starting_structure": "a calculated one from the Alexandria database"}, "values": {"unscreened_plasma_energy_of_free_electrons_eV": 3.87, "least_unscreened_plasma_energy_over_polarisations_eV": 2.97, "polarisation_of_plasmon_and_onset": "across c", "lowest_plasmon_eV": 18.47, "interband_onset_eV": null, "reflectance_percent": {"450 nm": 50, "550 nm": 48, "633 nm": 49, "650 nm": 50}, "permittivity_at_633_nm": {"ε1": 2.3, "ε2": 18}, "interband_ε2": {"0.5 eV": 44, "0.75 eV": 30, "1 eV": 40, "1.25 eV": 26, "1.5 eV": 17, "2 eV": 17, "3 eV": 12, "5 eV": 8.4}, "colour_CIELAB": {"L*": 75, "a*": 1, "b*": -1, "C*": 1}, "sunlight_absorbed_by_an_opaque_piece_percent": 45, "daylight_through_a_10_nm_film_percent": 26, "width_of_hyperbolic_range_eV": 0.0, "absorption_of_a_small_sphere_in_water_um2_per_um3": {"400 to 700 nm": 16, "700 to 1350 nm": 6.3}, "mean_interband_ε2_from_800_to_2500_nm": 31}, "ground_state": {"method": "r²SCAN", "program": "dft", "energy_above_hull_meV_per_atom": 45, "magnetic_order": "none"}, "notes_on_the_results": {"notes": ["The free electrons' plasma energy is 3.87 eV (4.3 across c and 3.0 along c). The plasmon is given for light polarised across c, where the crystal conducts best. That polarisation's ε₁ first rises through zero at 1.48 eV, but with an ε₂ of 18 that is too damped to count as a plasmon. The lowest zero that is sharp, or has little loss, is the plasmon at 18.47 eV.", "For light polarised across c, the ε₂ of the transitions between bands is already over 1 at 0.3 eV, the lowest energy that is looked at, so no onset is given. A clear window, in which it stays under 1 just above the plasmon, is looked for only where the plasmon lies under 5 eV.", "The absorption of a small sphere of it in water has no strong, clear peak between 0.5 and 5 eV, but rises to 45 μm² per μm³ by 5 eV. The sphere's plasmon needs ε₁ near −3.5 and a small ε₂.", "From 5.30 eV to 6.23 eV, ε₁ is negative for one polarisation and positive for another, and that is the widest of several such stretches. But to count as hyperbolic it has to be larger in size than ε₂ in both, and no such range is 0.05 eV wide. Within that stretch it comes nearest at 5.88 eV, where ε is −1.0 + 7.3i across c and 1.1 + 6.4i along c."]}, "run_times": {"this_property": ["r²SCAN single point with independent-particle optics (10 atoms, 384 k-points, 192-point k-mesh for the optics, 134 bands, k·p interpolation between the k-points): 74 s on 4 vCPUs (AMD EPYC)."]}}